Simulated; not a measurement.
{"formula": "CoNi6Cu2", "space_group": "P-6m2", "property": "magnetic ground state among collinear orders", "method": {"name": "r²SCAN", "program": "dft", "known_error": "On metals of V to Ni other than oxides and halides in our tests, it told rightly whether a magnet has a net moment or is an antiferromagnet in 82 of 96, made strong magnets' net moments 14% too large on average, and gave moments to 13 of 22 that have no magnetic order. Its competing phases and elements may have used any of our builds. Put on one zero, their energies agreed within 0.13 meV per atom in nine of ten, but about one magnetic run in fifty ended in another state."}, "notes": ["The moments are spins alone, and a site's is that within a sphere whose radius is about 0.4 of its atom's shortest bond.", "A label such as Ni1 counts that element's sites, in the structure's order.", "Moments that are too large can reverse the polarisation's sign, as they do in iron.", "r²SCAN puts the magnetic metals Cr, Fe and Co too low in energy beside many of their compounds, so one that has been made can seem unstable, most of all where that element is among its competing phases.", "In our tests r²SCAN made most magnetic metals' net moments too large, a few by over half. A weak moment can be several times too large, and even a large one may not be real."], "caution": "Some of these results are doubtful; see the notes after them.", "values": {"magnetic_order": "ferromagnetic", "kind_of_order_is_decided_in_this_method": false, "net_moment_μB_per_formula_unit": 5.82, "magnetisation_T": 0.7, "site_moments_μB": {"Co": 2.03, "Ni1": 0.65, "Ni2": 0.68, "Ni3": 0.82}, "spin_polarisation_at_fermi_level_percent": -67, "list_of_orders": [{"order": "parallel spins", "energy_meV_per_magnetic_atom": 0}, {"order": "spins opposed in none of the Co–Co pairs at 2.46 Å, none of the Co–Ni3 pairs at 3.47 Å and all of the Ni3–Ni3 pairs at 14.64 Å", "energy_meV_per_magnetic_atom": 1.4}, {"order": "parallel spins on Co and Ni3 with Ni2 opposed", "energy_meV_per_magnetic_atom": 2.8}]}, "structure": {"cell": {"a": 2.46, "c": 18.629}, "sites": [["Co", "1a", 0, 0, 0], ["Ni", "2g", 0, 0, 0.2159], ["Ni", "2g", 0, 0, 0.4384], ["Ni", "2h", "1/3", "2/3", 0.1076], ["Cu", "2h", "1/3", "2/3", 0.3273]], "relaxed_in": "r²SCAN", "starting_structure": "a calculated one from the Alexandria database"}, "ground_state": {"method": "r²SCAN", "program": "dft", "energy_above_hull_meV_per_atom": 91}, "notes_on_the_results": {"notes": ["By their coarse meshes of k-points, the list's energies can be several meV off.", "The polarisation is averaged over about 0.1 eV, and is negative since it favours the minority spin.", "The magnetic order is undecided, since the lowest states are too close to rank with confidence. One of them has a net moment of 1.3 μB per formula unit, and the values are for another.", "This is the lowest state found from 12 collinear starts. The list's distances and energies, per Co or Ni atom, are from rougher runs with fewer k-points, on the structure relaxed from parallel spins. With the two compared states relaxed and with the full k-points, the best other state lies 1.6 meV per Co or Ni atom higher. The list leaves out further states, from +104 up."]}}